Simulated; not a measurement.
{"formula": "Ba2Au6AlSi", "space_group": "Immm", "property": "optical response and colour of a metal", "method": {"name": "r²SCAN", "program": "dft", "known_error": "In our tests on 21 metals, its reflectance near 633 nm missed the measured one by 4 percentage points in the median, but by 19 to 28 in copper, TiN and AuAl₂, and in an earlier test by 38 in VN."}, "notes": ["The spectrum is that of independent particles, without local fields or spin–orbit coupling. The free electrons' damping isn't calculated, but taken as 0.1 eV. The transitions between bands are smeared by 0.1 eV, and their lifetimes, which would smooth peaks and dips, are left out.", "A reflectance is a flat surface's at normal incidence, and the colour is that of its mirror reflection in daylight. They and ε are means over polarisations. The film is free-standing and has that mean ε, and the sunlight is AM1.5G. The sphere is far smaller than the wavelength, and a value for a range is a mean over photon energy. The dip is the lowest clear local minimum from 390 to 750 nm, and its place is only rough.", "r²SCAN puts the filled d bands of Au too high, so any transitions from them begin too low, in a true metal by some tenths of an eV.", "The lowest plasmon is taken as the first energy at which ε₁ rises through zero with an ε₂ under 2, or under 5 if that zero is sharp. The strongest peak of energy loss can lie far higher. Over 8 eV ε₁ often grazes zero, so the plasmon can be many eV wide, and another zero could have counted. Its energy hasn't been tested against measurement."], "values": {"unscreened_plasma_energy_of_free_electrons_eV": 4.42, "least_unscreened_plasma_energy_over_polarisations_eV": 4.36, "polarisation_of_plasmon_and_onset": "none, as they are those of the mean ε", "lowest_plasmon_eV": 10.26, "interband_onset_eV": null, "reflectance_percent": {"450 nm": 40, "550 nm": 45, "633 nm": 53, "650 nm": 52}, "permittivity_at_633_nm": {"ε1": -4.0, "ε2": 12}, "dip_in_reflectance": {"wavelength_nm": 460, "reflectance_percent": 40}, "interband_ε2": {"0.5 eV": 61, "0.75 eV": 46, "1 eV": 27, "1.25 eV": 14, "1.5 eV": 12, "2 eV": 11, "3 eV": 9.7, "5 eV": 5.2}, "plasmonic_quality_−ε1/ε2_at_633_nm": 0.34, "colour_CIELAB": {"L*": 74, "a*": 4, "b*": 7, "C*": 9}, "sunlight_absorbed_by_an_opaque_piece_percent": 41, "daylight_through_a_10_nm_film_percent": 42, "width_of_hyperbolic_range_eV": 0.0, "absorption_of_a_small_sphere_in_water_um2_per_um3": {"400 to 700 nm": 25, "700 to 1350 nm": 8.1}, "mean_interband_ε2_from_800_to_2500_nm": 30}, "structure": {"cell": {"a": 6.859, "b": 7.03, "c": 10.167}, "sites": [["Ba", "4i", 0, 0, 0.2115], ["Au", "4j", 0.5, 0, 0.2544], ["Au", "8n", 0.2945, 0.2983, 0], ["Al", "2b", 0, 0.5, 0.5], ["Si", "2d", 0.5, 0, 0.5]], "relaxed_in": "r²SCAN", "starting_structure": "a calculated one from the Alexandria database"}, "ground_state": {"method": "r²SCAN", "program": "dft", "energy_above_hull_meV_per_atom": 72, "magnetic_order": "none"}, "notes_on_the_results": {"notes": ["The free electrons' plasma energy is 4.42 eV (4.5 along a, 4.4 along b and 4.4 along c). The mean ε₁ first rises through zero at 2.54 eV, but with an ε₂ of 8.8 that is too damped to count as a plasmon. The lowest zero that is sharp, or has little loss, is the plasmon at 10.26 eV.", "Up to 8 eV, the mean ε₂ of the transitions between bands has a local peak of 11 at 3.2 eV. It is already over 1 at 0.3 eV, the lowest energy that is looked at, so no onset is given. A clear window, in which it stays under 1 just above the plasmon, is looked for only where the plasmon lies under 5 eV.", "At 633 nm, by axis, ε is −6.1 + 14i along a, −1.8 + 11i along b and −4.1 + 10i along c. Depending on the polarisation, it reflects 58% along a, 47% along b and 53% along c, a contrast of 11 points.", "The absorption of a small sphere of it in water has no strong, clear peak between 0.5 and 5 eV, but rises to 82 μm² per μm³ by 5 eV. The sphere's plasmon needs ε₁ near −3.5 and a small ε₂.", "From 6.90 eV to 8 eV, the highest that is looked at, ε₁ is negative for one polarisation and positive for another, and that is the widest of several such stretches. But to count as hyperbolic it has to be larger in size than ε₂ in both, and no such range is 0.05 eV wide. Within that stretch it comes nearest at 7.52 eV, where ε is −0.29 + 3.0i along a, −0.16 + 3.3i along b and 0.30 + 2.9i along c."]}, "run_times": {"this_property": ["r²SCAN single point with independent-particle optics (10 atoms, 245 k-points, 151 bands, k·p interpolation between the k-points): 7.2 min on 4 vCPUs (AMD EPYC)."]}}